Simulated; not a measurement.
{"formula": "MgZrPd2Cu2Al2", "space_group": "P-4m2", "property": "relaxed structure and formation energy", "method": {"name": "r²SCAN", "program": "dft", "known_error": "On alloys and other crystals with few anions or none in our tests, it missed measured formation enthalpies by 0.05 eV per atom and volumes by 1.5% on average. Its competing phases and elements may have used any of our builds. Put on one zero, their energies agreed within 0.13 meV per atom in nine of ten, but about one magnetic run in fifty ended in another state."}, "notes": ["A learned potential took the relaxation's first steps, and DFT finished it. No distortion of lower symmetry was looked for, except any that an order of spins or orbitals brings, so the crystal may be unstable against one.", "The hull is built from a list of measured and predicted phases of these elements, in the same method. Most of those were relaxed by a learned potential and then loosely by DFT, which in a few left the potential's cell as it was.", "In our tests the cohesive energies of 22 transition metals missed by 0.4 eV per atom on average, and a compound carries its elements' errors in proportion.", "The states at the Fermi level are averaged over about 0.1 eV.", "A label such as Al1 counts that element's sites, in the structure's order.", "Our list of phases has no other structure of this formula, so none was compared."], "structure": {"cell": {"a": 4.441, "c": 6.19}, "sites": [["Mg", "1a", 0, 0, 0], ["Zr", "1c", 0.5, 0.5, 0.5], ["Pd", "2g", 0, 0.5, 0.2512], ["Cu", "2g", 0, 0.5, 0.7601], ["Al", "1b", 0.5, 0.5, 0], ["Al", "1d", 0, 0, 0.5]], "relaxed_in": "r²SCAN", "before_relaxation": {"source": "a calculated one from the Open Quantum Materials Database", "space_group": "P-4m2", "cell": {"a": 4.471, "c": 6.226}, "sites": [["Mg", "1a", 0, 0, 0], ["Zr", "1c", 0.5, 0.5, 0.5], ["Pd", "2g", 0, 0.5, 0.2482], ["Cu", "2g", 0, 0.5, 0.7604], ["Al", "1b", 0.5, 0.5, 0], ["Al", "1d", 0, 0, 0.5]]}}, "values": {"formation_energy_eV_per_atom": -0.527, "energy_above_hull_meV_per_atom": 99, "cohesive_energy_eV_per_atom": 4.35, "band_gap_eV": 0.0, "states_at_fermi_level_per_eV_per_atom": 0.42, "unenhanced_sommerfeld_coefficient_mJ_per_K2_per_mol_of_atoms": 1.0, "density_g_per_cm3": 6.93, "volume_Å3_per_atom": 15.26, "magnetic_order": "none", "dimensions_of_bonding": 3, "is_polar": false, "nearest_neighbours_Å": {"Cu–Al": 2.67, "Mg–Cu": 2.67, "Pd–Al": 2.7, "Zr–Pd": 2.7}, "neighbours": {"Mg": "4 Cu at 2.67 Å, 4 Pd at 2.71 Å and 6 Al (2 at 3.09 and 4 at 3.14 Å)", "Zr": "4 Pd at 2.70 Å, 4 Cu at 2.74 Å and 6 Al (2 at 3.09 and 4 at 3.14 Å)", "Pd": "2 Zr at 2.70 Å, 4 Al (2 at 2.70 and 2 at 2.71 Å), 2 Mg at 2.71 Å and 6 Cu (1 at 3.04, 4 at 3.14 and 1 at 3.15 Å)", "Cu": "2 Mg at 2.67 Å, 4 Al (2 at 2.67 and 2 at 2.74 Å), 2 Zr at 2.74 Å and 6 Pd (1 at 3.04, 4 at 3.14 and 1 at 3.15 Å)", "Al1": "4 Cu at 2.67 Å, 4 Pd at 2.71 Å, 2 Zr at 3.09 Å and 4 Mg at 3.14 Å", "Al2": "4 Pd at 2.70 Å, 4 Cu at 2.74 Å, 2 Mg at 3.09 Å and 4 Zr at 3.14 Å"}, "lowest_mixture_of_other_formulas": [{"formula": "MgPd2Al", "space_group": "P4/mmm", "share_of_atoms": 0.431, "formation_energy_eV_per_atom": -0.838, "structure_is_from": "Alexandria"}, {"formula": "Zr6Cu16Al7", "space_group": "Fm-3m", "share_of_atoms": 0.403, "formation_energy_eV_per_atom": -0.39, "structure_is_from": "the Materials Project"}, {"formula": "Zr3PdCu2Al3", "space_group": "P-62m", "share_of_atoms": 0.125, "formation_energy_eV_per_atom": -0.611, "structure_is_from": "OQMD"}, {"formula": "Mg5Pd6Al", "space_group": "Immm", "share_of_atoms": 0.042, "formation_energy_eV_per_atom": -0.761, "structure_is_from": "Alexandria"}], "energy_above_that_mixture_meV_per_atom": 99}, "notes_on_the_results": {"notes": ["The formation energy is relative to hcp Mg, ω-Zr (lower in r²SCAN than its usual form), fcc Pd (ferromagnetic in r²SCAN, unlike the real metal; the moments lower that metal by about 10 meV per Pd atom), fcc Cu and fcc Al.", "No lower state came from starting with parallel or opposed spins."]}, "run_times": {"relaxation_and_ground_state": ["The learned potential PET-MAD, first guess at the structure, which DFT may not use (8 atoms): 10 s on 4 vCPUs (AMD EPYC).", "r²SCAN single point, 9 runs: from 5 s (8 atoms, 256 k-points, light settings) to 42 s (16 atoms, 128 k-points, spin-polarised, light settings) on 4 vCPUs, summing to 3.0 min.", "r²SCAN single point (16 atoms, 128 k-points, spin-polarised, light settings): 13 s on 16 vCPUs (AMD EPYC).", "r²SCAN relaxation (8 atoms, 294 k-points, 5 steps): 22 s on 4 vCPUs (Intel Xeon).", "r²SCAN relaxation (8 atoms, 720 k-points, 4 steps): 12 s on 16 vCPUs (AMD EPYC).", "r²SCAN single point with band energies (8 atoms, 392 k-points, bands at 186 k-points): 28 s on 4 vCPUs (AMD EPYC).", "Together these used 23 vCPU-minutes."]}}